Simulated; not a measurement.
{"formula": "C8H15Cl3HgN2", "space_group": "Cc", "property": "relaxed structure and formation energy", "method": {"name": "r²SCAN+rVV10", "program": "dft", "known_error": "On molecular and organic crystals with hydrogen in our tests, none with a Hubbard U, it put 14 formation energies 0.1 eV per atom below their measured enthalpies, and made volumes 5% too small, on average. Its competing phases and elements may have used any of our builds. Put on one zero, their energies agreed within 0.13 meV per atom in nine of ten, but about one magnetic run in fifty ended in another state."}, "notes": ["The values with spin–orbit coupling rest on a further run, with no atom moved. All the others leave it out.", "The hull is built from a list of measured and predicted phases of these elements, in the same method. Most of those were relaxed by a learned potential and then loosely by DFT, which in a few left the potential's cell as it was.", "The formation energy leaves out zero-point energy, which matters with so much hydrogen.", "An organic compound can lie far above the hull and still keep, since its bonds change only over high barriers.", "The groups are judged by their atoms' distances, and leave out bonds to metals.", "A label such as N1 counts that element's sites, in the structure's order.", "Our list of phases has no other structure of this formula, so none was compared.", "The gap in r²SCAN+rVV10 is typically 20 to 30% too narrow, by our tests."], "structure": {"cell": {"a": 17.136, "b": 10.493, "c": 7.277, "beta": 104.73}, "sites": [["N", "4a", 0, 0.1477, 0], ["N", "4a", 0.1088, 0.1974, 0.9182], ["H", "4a", 0.0281, 0.3442, 0.9625], ["H", "4a", 0.0127, 0.0553, 0.503], ["H", "4a", 0.0985, 0.3306, 0.585], ["H", "4a", 0.1546, 0.0094, 0.8989], ["H", "4a", 0.1546, 0.4136, 0.3115], ["H", "4a", 0.1709, 0.367, 0.9194], ["H", "4a", 0.1433, 0.179, 0.5883], ["H", "4a", 0.2411, 0.4255, 0.6453], ["H", "4a", 0.2286, 0.2275, 0.923], ["H", "4a", 0.185, 0.2541, 0.295], ["H", "4a", 0.256, 0.3773, 0.313], ["H", "4a", 0.2767, 0.2705, 0.6266], ["H", "4a", 0.389, 0.2625, 0.4692], ["H", "4a", 0.3902, 0.4296, 0.512], ["H", "4a", 0.4331, 0.3229, 0.7016], ["Hg", "4a", 0.3873, 0.0789, 0.0251], ["C", "4a", 0.0434, 0.2445, 0.9613], ["C", "4a", 0.0382, 0.0353, 0.9791], ["C", "4a", 0.1068, 0.0666, 0.9278], ["C", "4a", 0.1539, 0.2764, 0.6432], ["C", "4a", 0.1704, 0.2718, 0.8587], ["C", "4a", 0.2039, 0.346, 0.3621], ["C", "4a", 0.2242, 0.3328, 0.5775], ["C", "4a", 0.4231, 0.3408, 0.5498], ["Cl", "4a", 0.2858, 0.0449, 0.2888], ["Cl", "4a", 0.3932, 0.3107, 0.0518], ["Cl", "4a", 0.4896, 0.0469, 0.7706]], "relaxed_in": "r²SCAN+rVV10", "before_relaxation": {"source": "a measured one from the Crystallography Open Database", "space_group": "Cc", "cell": {"a": 17.318, "b": 10.741, "c": 7.471, "beta": 105.59}, "sites": [["N", "4a", 0, 0.1434, 0], ["N", "4a", 0.1061, 0.1998, 0.9221], ["H", "4a", 0.0237, 0.323, 0.9566], ["H", "4a", 0.0261, 0.0449, 0.4991], ["H", "4a", 0.0997, 0.2932, 0.5875], ["H", "4a", 0.1474, 0.0193, 0.9114], ["H", "4a", 0.1475, 0.3515, 0.3156], ["H", "4a", 0.1561, 0.3659, 0.8945], ["H", "4a", 0.1618, 0.1838, 0.6225], ["H", "4a", 0.2033, 0.4359, 0.6171], ["H", "4a", 0.218, 0.256, 0.9295], ["H", "4a", 0.2201, 0.2588, 0.3548], ["H", "4a", 0.2349, 0.4024, 0.3458], ["H", "4a", 0.2656, 0.3269, 0.6539], ["H", "4a", 0.3856, 0.3025, 0.4529], ["H", "4a", 0.4022, 0.4334, 0.5484], ["H", "4a", 0.4301, 0.3123, 0.6649], ["Hg", "4a", 0.3898, 0.0758, 0.0172], ["C", "4a", 0.0398, 0.2403, 0.959], ["C", "4a", 0.0413, 0.0363, 0.9815], ["C", "4a", 0.108, 0.0714, 0.9331], ["C", "4a", 0.154, 0.2698, 0.6532], ["C", "4a", 0.1639, 0.28, 0.863], ["C", "4a", 0.2027, 0.3397, 0.3824], ["C", "4a", 0.2114, 0.3498, 0.5872], ["C", "4a", 0.4228, 0.3507, 0.5452], ["Cl", "4a", 0.2897, 0.0381, 0.2877], ["Cl", "4a", 0.3995, 0.2993, 0.0454], ["Cl", "4a", 0.4914, 0.0396, 0.7592]]}}, "values": {"formation_energy_eV_per_atom": -0.265, "energy_above_hull_meV_per_atom": 156, "cohesive_energy_eV_per_atom": 4.09, "band_gap_eV": 3.6, "gap_is_direct": true, "least_direct_gap_eV": 3.6, "density_g_per_cm3": 2.34, "volume_Å3_per_atom": 10.91, "magnetic_order": "none", "formation_energy_with_spin_orbit_eV_per_atom": -0.265, "band_gap_with_spin_orbit_eV": 3.6, "least_direct_gap_with_spin_orbit_eV": 3.6, "covalent_groups_of_non_metals_per_formula_unit": {"C8H15N2": 1}, "dimensions_of_bonding": 1, "is_polar": true, "nearest_neighbours_Å": {"H–C": 1.08, "N–C": 1.33, "Hg–Cl": 2.44}, "neighbours": {"N1 and N2": "3 C at 1.33 to 1.46 Å", "H1, H2, H3, H4, H5, H6, H7, H8, H9, H10, H11, H12, H13, H14 and H15": "1 C at 1.08 to 1.10 Å", "Hg": "5 Cl (3 at 2.44 to 2.53 and 2 at 2.88 to 2.92 Å)", "C1": "1 H at 1.08 Å and 2 N at 1.33 Å (N–C–N 108°)", "C2 and C3": "1 H at 1.08 Å, 1 C at 1.36 Å and 1 N at 1.38 Å (C–C–N 107°)", "C4 and C7": "2 H at 1.10 Å (106 to 107° apart) and 2 C at 1.52 Å (C–C–C 111 to 112°)", "C5": "2 H at 1.09 Å (108° apart), 1 N at 1.46 Å and 1 C at 1.52 Å (N–C–C 111°)", "C6": "3 H at 1.09 Å and 1 C at 1.52 Å", "C8": "3 H at 1.09 Å and 1 N at 1.46 Å", "Cl1 and Cl3": "2 Hg (1 at 2.48 to 2.53 and 1 at 2.88 to 2.92 Å) (95° apart)", "Cl2": "1 Hg at 2.44 Å"}, "shortest_distances_of_other_pairs_Å": {"Hg–Hg": 4.0}, "lowest_mixture_of_other_formulas": [{"formula": "NH4Cl", "space_group": "P-43m", "share_of_atoms": 0.414, "formation_energy_eV_per_atom": -0.706, "structure_is_from": "the Materials Project"}, {"formula": "CH4", "space_group": "I-43m", "share_of_atoms": 0.302, "formation_energy_eV_per_atom": -0.258, "structure_is_from": "the Materials Project"}, {"formula": "C", "share_of_atoms": 0.215}, {"formula": "HgCl", "space_group": "I4/mmm", "share_of_atoms": 0.069, "formation_energy_eV_per_atom": -0.738, "structure_is_from": "the Materials Project"}], "energy_above_that_mixture_meV_per_atom": 156}, "measured": ["Measured at 170 K: a = 17.318 Å, b = 10.741 Å, c = 7.471 Å and β = 105.59° (Inorganic Chemistry, 2012; COD 4327746). The relaxed volume is 5.5% smaller. In the measured cell, the relaxed fractional coordinates put every atom but H within 0.30 Å of its measured place, and every H within 0.68 Å. A measured place of H is often rough, above all where it was found with X-rays, which hardly see H and put it too near the atom that it is bonded to."], "notes_on_the_results": {"notes": ["DFT reaches this structure both by itself and after a learned potential has taken the relaxation's first steps. No distortion of lower symmetry was looked for, except any that an order of spins or orbitals brings, so the crystal may be unstable against one.", "Its volume ends 5% smaller than in the measured structure from which it began. The calculation leaves out thermal and zero-point expansion.", "Through its 5 Cl, Hg shares edges with 2 Hg. That count leaves out N and C.", "The strongest bonds, judged by their lengths, form chains and separate C₈H₁₅N₂ groups, and the shortest contact between those is H–H at 2.38 Å. That joins two of one kind of part, and not parts of different kinds. Between atoms other than H it is N–Cl at 3.34 Å.", "The formation energy is relative to N₂ molecules, H₂ molecules, solid Hg, graphite and Cl₂ molecules.", "No moments survive from a start with parallel spins.", "The band gap is direct, at Γ. The valence bands are as high at the zone-boundary point k = (1, 0, 0), to within 0.01 eV. Here k is in the reciprocal axes of the conventional cell."]}, "run_times": {"relaxation_and_ground_state": ["The learned potential PET-MAD, first guess at the structure, which DFT may not use (58 atoms): 32 s on 4 vCPUs (AMD EPYC).", "r²SCAN+rVV10 single point, 3 runs (58 atoms): from 9 s (12 k-points) to 17 s (18 k-points, spin-polarised) on 16 vCPUs (AMD EPYC), summing to 42 s.", "r²SCAN+rVV10 relaxation, 5 runs (58 atoms): from 13 s (12 k-points, 3 steps) to 68 s (18 k-points, 19 steps) on 16 vCPUs (AMD EPYC), summing to 3.1 min.", "r²SCAN+rVV10 single point with band energies, 2 runs (58 atoms, 24 k-points): 19 s (bands at 11 k-points) and 35 s (bands at 42 k-points) on 16 vCPUs (AMD EPYC).", "r²SCAN+rVV10+SOC single point with band energies (58 atoms, 12 k-points, bands at 10 k-points): 25 s on 16 vCPUs (AMD EPYC).", "Together these used 85 vCPU-minutes."]}}